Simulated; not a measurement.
{"formula": "Ca3BiN", "space_group": "Pm-3m", "property": "relaxed structure and formation energy", "method": {"name": "r²SCAN", "program": "our DFT code", "known_error": "On compounds other than oxides and halides in our tests, it missed measured formation enthalpies by 0.06 eV per atom and volumes by 1.6% on average."}, "notes": ["A learned potential took the relaxation's first steps, and DFT finished it. No distortion of lower symmetry was looked for, except any that an order of spins or orbitals brings, so the crystal may be unstable against one.", "The values with spin–orbit coupling rest on a further run, with no atom moved. All the others leave it out. In our tests on six compounds, our DFT code and VASP differed by 0.01 eV per atom on average in the coupling's effect on the formation energy.", "The hull is built from a list of measured and predicted phases of these elements, in the same method. Most of those were relaxed by a learned potential and then loosely by DFT, which in a few left the potential's cell as it was.", "Without spin–orbit coupling, which lowers free atoms of Tl, Pb, Bi and Po, the cohesive energy is too high.", "The formation energy is relative to fcc Ca, rhombohedral Bi and N₂ molecules.", "Its two gaps alone don't show whether spin–orbit coupling has inverted the bands.", "Without spin–orbit coupling, the gap in r²SCAN of a compound of Pb, Bi or Po can be far wider than the real one, as it is in PbTe and Bi₂Te₃.", "With spin–orbit coupling a gap in r²SCAN is usually too narrow, unless the bands are inverted, so it needn't be nearer the real one than the gap without."], "values": {"formation_energy_eV_per_atom": -1.217, "energy_above_hull_meV_per_atom": 0, "cohesive_energy_eV_per_atom": 3.88, "band_gap_eV": 0.73, "gap_is_direct": true, "least_direct_gap_eV": 0.73, "density_g_per_cm3": 4.89, "volume_Å3_per_atom": 23.32, "magnetic_order": "none", "formation_energy_with_spin_orbit_eV_per_atom": -1.199, "band_gap_with_spin_orbit_eV": 0.39, "least_direct_gap_with_spin_orbit_eV": 0.39, "dimensions_of_bonding": 3, "is_polar": false, "nearest_neighbours_Å": {"Ca–N": 2.44, "Ca–Bi": 3.45}, "neighbours": {"Ca": "2 N at 2.44 Å (180° apart), 8 Ca at 3.45 Å and 4 Bi at 3.45 Å", "Bi": "12 Ca at 3.45 Å [cuboctahedron]", "N": "6 Ca at 2.44 Å [NCa₆ octahedron]"}, "lowest_mixture_of_other_formulas": [{"formula": "Ca7Bi3N2", "space_group": "I4/mmm", "share_of_atoms": 0.8, "formation_energy_eV_per_atom": -1.143, "structure_is_from": "Alexandria"}, {"formula": "Ca2N", "space_group": "R-3m", "share_of_atoms": 0.2, "formation_energy_eV_per_atom": -0.897, "structure_is_from": "the Materials Project"}], "energy_above_that_mixture_meV_per_atom": -124}, "measured": ["Measured at an unlisted temperature: a = 4.888 Å (Chern et al., Journal of Solid State Chemistry 96, 415, 1992; COD 1527230). The relaxed volume is 0.2% smaller.", "Measured: volume 23.36 Å³/atom (diffraction)."], "structure": {"cell": {"a": 4.885}, "sites": [["Ca", "3c", 0, 0.5, 0.5], ["Bi", "1a", 0, 0, 0], ["N", "1b", 0.5, 0.5, 0.5]], "relaxed_in": "r²SCAN", "before_relaxation": {"source": "a measured one from the Crystallography Open Database", "space_group": "Pm-3m", "cell": {"a": 4.888}, "sites": [["Ca", "3c", 0, 0.5, 0.5], ["Bi", "1a", 0, 0, 0], ["N", "1b", 0.5, 0.5, 0.5]]}}, "notes_on_the_results": {"notes": ["Learned potentials relaxed some other structures of this formula and put them higher, and DFT didn't calculate them. The nearest is in space group P6_3/mmc, and is estimated to lie about 65 meV per atom higher.", "The relaxed crystal is itself among the listed phases, one from the Materials Project, and the Materials Project or the COD lists a sample in its space group.", "No moments survive from a start with parallel spins.", "The band gap is direct, at Γ."]}, "run_times": {"relaxation_and_ground_state": ["Our DFT code, r²SCAN single point, 3 runs (5 atoms): from 2 s (500 k-points) to 10 s (5×5×5 k-mesh, spin-polarised) on 4 vCPUs, summing to 15 s.", "Our DFT code, r²SCAN relaxation (5 atoms, 256 k-points, 4 steps): 5 s on 4 vCPUs (AMD EPYC).", "Our DFT code, r²SCAN single point with band energies, 2 runs (5 atoms, 256 k-points): 2 s (bands at 3 k-points) and 3 s (bands at 72 k-points) on 4 vCPUs (AMD EPYC).", "Our DFT code, r²SCAN+SOC single point with band energies (5 atoms, 5×5×5 k-mesh, bands at 7 k-points): 6 s on 4 vCPUs (AMD EPYC).", "Our DFT code, r²SCAN+SOC single point with band energies (5 atoms, 5×5×5 k-mesh, with a search for the band edges): 13 s on 16 vCPUs (AMD EPYC).", "Together these used 5.5 vCPU-minutes."]}}